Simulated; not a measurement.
{"formula": "NaY(PO4)F", "space_group": "C2/m", "property": "point defect", "of": {"defect": "interstitial H"}, "method": {"name": "HSE06 supercell at one k-point, with the atoms held where r²SCAN left them after a search in PBEsol, and corrected for its size", "program": "VASP 6.6.1, with our DFT code for the band gap and the permittivities, and pydefect 0.10.1 for the correction", "known_error": "Hydrogen's levels were 0.09 eV from measured ones on average in eight semiconductors, though in wide gaps it came out deep where a shallow state is also seen."}, "notes": ["Charges from +1 to −1 were calculated, in a supercell of 64 atoms whose images lie 9.5 Å apart. There, at one mean-value k-point, away from Γ, VASP relaxed eleven defect structures with PBEsol, and then, with r²SCAN, the best at each charge that the defect held. A relaxation stops, often at its first step in the second functional, once it is predicted to gain under 4 meV more in the first or 8 meV in the second, and that gain is counted. One that runs out of steps may have up to 50 meV left. The size correction (after Kumagai and Oba) uses a static permittivity of 8.4 to 12.1 by axis.", "Only its likeliest places were calculated, so a lower one may have been missed. Only the nearest neighbours are listed, so longer bonds may be left out.", "The remaining notes are on the crystal's structure and ground state.", "The gap in r²SCAN is typically 20 to 30% too narrow, by our tests."], "caution": "Some of these results are doubtful; see the notes after them.", "values": {"host_band_gap_eV": 7.52, "stable_charges": [1, -1], "transition_levels": [{"charges": "+1/-1", "above_valence_band_eV": 4.83, "below_conduction_band_eV": 2.68}]}, "structure": {"cell": {"a": 8.916, "b": 6.936, "c": 6.472, "beta": 105.99}, "sites": [["Na", "4g", 0, 0.205, 0], ["Y", "4i", 0.2172, 0, 0.6175], ["P", "4i", 0.346, 0, 0.2233], ["O", "4i", 0.2411, 0, 0.992], ["O", "4i", 0.4821, 0, 0.7744], ["O", "8j", 0.1938, 0.3243, 0.6544], ["F", "4i", 0.0192, 0, 0.3096]], "relaxed_in": "r²SCAN", "starting_structure": "a calculated one from the Materials Project"}, "ground_state": {"method": "r²SCAN", "program": "our DFT code", "energy_above_hull_meV_per_atom": 2, "magnetic_order": "none"}, "notes_on_the_results": {"notes": ["VASP then ran HSE06 on three of the defect's structures and on the perfect cell, with the atoms held. Those are the states that were stable in r²SCAN or might become so, and the hybrid hasn't tested any other charge. The valence-band top is the perfect cell's highest level, moved by r²SCAN's step from its k-point to the true top, and the gap of 7.5 eV is HSE06's by our DFT code.", "As the Fermi level rises through the gap, the defect's charge goes from +1 to −1. (+1/−1) lies 4.83 eV above the valence-band top and 2.68 eV below the conduction-band bottom. It takes more than one electron at once (negative U), and there the charge 0 lies 1.03 eV higher.", "Counting from the valence-band top, the study from r²SCAN's energies, in the same gap, has (+1/−1) at 4.74 eV.", "At a charge of +1, it has 1 O at 1.04 Å. At a charge of −1, it has 2 Y at 2.12 Å, 2 F at 2.20 to 2.43 Å and 2 O at 2.36 to 2.45 Å, and one F atom has moved 0.9 Å away from it.", "HSE06 often makes so wide a gap too narrow, by a few tenths of an eV or, in the widest, by over 2 eV, so levels may lie further from one edge or both than is given, and one just inside the true gap may be missed."]}, "run_times": {"this_property": ["Our DFT code, r²SCAN single point (16 atoms, 48 k-points): 9 s on 4 vCPUs (Intel Xeon).", "Our DFT code, HSE06 single point with band energies (16 atoms, 30 k-points, bands at 2 k-points): 37 s on 16 vCPUs (Intel Xeon).", "Our DFT code, r²SCAN single point with band energies (16 atoms, 100 k-points, bands at 4 k-points): 13 s on 4 vCPUs (Intel Xeon).", "Our DFT code, r²SCAN DFPT Γ-point phonons, permittivity and Born charges with their ground state (16 atoms, 48 k-points, further k-points of its own for the field's response): 28 s on 16 vCPUs (AMD EPYC).", "pydefect, finite-size charge corrections, 13 runs: 2 to 4 s each on 4 vCPUs (Intel Xeon), summing to 29 s.", "Its runs, timed or not, include those on the perfect crystal, and the semilocal search for the defect's structures."]}}